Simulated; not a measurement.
{"step": "SiFI* → SiF* + I*", "face": "TaSi₂(10-12)", "about": "Part of a network of reactions for the thermal atomic layer deposition of TaSi2 on itself. The slab was cut from the crystal at rev-vdW-DF2's lattice (a = 4.800, c = 6.586 Å), and is 7.6 Å thick, with its lowest 52% of atoms held and Si outermost. In rev-vdW-DF2 it had the lowest surface energy of 24 endings of 6 low-index faces that aren't polar, each in its smallest cell, at chemical potentials midway between those of the film's equilibria with its two neighbouring solids. In rev-vdW-DF2's tests of this slab with Cl, CO and an adatom, a finer k-mesh than the energies' moved an energy of adsorption by up to 0.009 eV (0.6%), a wider cell (where the site was the same) by 0.01 eV (0.7%), and more held layers by 0.06 eV (3.8%), where the percentages are of those energies' mean size.", "method": "Plane-wave PAW DFT in our DFT code. rev-vdW-DF2 made the structures and vibrations, from starts that learned potentials proposed, and r²SCAN+rVV10, optB88-vdW and RPBE are single points on those structures. optB88-vdW is close kin to rev-vdW-DF2, so their agreement shows little, and RPBE has no dispersion, so it binds large fragments too weakly. A star marks what is adsorbed. Each fragment is alone in its cell on a clean face, where a film that grows is crowded and rough. Energies are electronic, with no zero-point energy unless they say so. The slab is Ta27Si60, with its lowest 45 atoms held, in a cell of 1.53 nm² by 22.5 Å, with a dipole correction. Its k-mesh is 2×2 shifted for structures and 3×3 shifted for energies, which are extrapolated from a Gaussian smearing of 0.2 eV. Each energy had a search for lower electronic states. rev-vdW-DF2's also tested for a magnet, and the other methods have spin only where it found one. Wavenumbers are with the slab held still, so by the reduced mass the stretch of a bond to one of its atoms is too low, by up to about half where that atom is much the lighter. Reactants and products are each at their lowest found, and apart, from runs that aren't among those timed here. Atoms count as bonded within 1.22 times the sum of their covalent radii plus 0.1 Å, and hollows of different stacking aren't told apart.", "search": "The learned potential PET-MAD began 18 scans and 40 guesses with the bonds half made, and refined the lowest, which it also tried at 24 other places. Another learned potential climbed from 32 copies of the lowest tops. DFT tried 3 of the lowest paths, and a lower one may exist. Moves between sites and conformers are taken to be faster than the step. One calculator jumped between all these structures, which is the likely cause of any warning on its trajectory's energy.", "known_errors": ["Against 15 barriers of small molecules on Ru, Rh, Ir and NiAl, derived from measurements (three are those of functionals that match molecular beams, one of them RPBE), the mean absolute error was 0.41 eV (46% of the mean size) in rev-vdW-DF2, 0.50 (55%) in r²SCAN+rVV10, 0.35 (39%) in optB88-vdW and 0.16 (18%) in RPBE. On average rev-vdW-DF2 put the 7 from the gas 0.56 eV (77%) too low, the 5 splittings on the surface 0.29 eV (31%) too low and the 3 recombinations 0.28 eV (22%) too high. In rev-vdW-DF2, 29 differences between them of over 0.2 eV (0.87 on average) were 58% off, and 86% had the right sign. So rev-vdW-DF2 missed our pass mark (0.2 eV and 25%, with differences under 50% off and 85% right in sign). RPBE met it. Trends between faces are barely tested. No measured case had a halogen, a precursor or a large ligand, or was on Mo or a silicide.", "A random 162 steps were searched again on PET-MAD alone, about three times as hard and from another seed. In rev-vdW-DF2 its top was over 0.1 eV lower (about 14% of a typical barrier) in 24, and that much higher in 11. Only 10 of the lower ones were converged saddles that lead to the products, and those were at most 0.5 eV lower.", "As a test of the program alone, VASP made r²SCAN+rVV10 single points on the same structures for 1099 steps of smaller fragments without spin. Its barriers differed from our DFT code's by a mean 0.004 eV (0.6% of their mean size), and by at most 0.03."], "outcome": "The top is a saddle that was converged on DFT's forces, with a negative curvature along its mode. DFT relaxations from its two sides gave the structures before and after it. Those could stop at 0.05 eV/Å, so either may be a shelf and no true minimum.", "top_above_the_reactants_eV": {"rev-vdW-DF2": 0.1, "r²SCAN+rVV10": 0.1, "optB88-vdW": 0.11, "RPBE": 0.15, "range": "0.05 eV, 43% of their mean size (0.01 eV without RPBE)"}, "reaction_energy_eV": {"rev-vdW-DF2": -0.89, "r²SCAN+rVV10": -0.96, "optB88-vdW": -0.84, "RPBE": -0.66, "range": "0.30 eV, 36% of their mean size (0.12 eV without RPBE)", "signs": "agree"}, "rates": {"about": "By transition-state theory, at kT/h over the highest in free energy of the top and the two sides, with no tunnelling, diffusion or count of equivalent paths. Where two fragments meet, a constant is per site, and is to be multiplied by both coverages. The adsorbate's atoms vibrate harmonically on a rigid slab, with imaginary modes and those under 50 cm⁻¹ raised to that, which understates the entropy of what is loosely bound.", "°C": [200, 300, 400], "forward": {"rev-vdW-DF2_zero_point_change_to_the_top_eV": -0.01, "rev-vdW-DF2_prefactor_over_the_top_at_300_°C_per_s": "4.0e+12", "log10_rate_constant_per_s": {"rev-vdW-DF2": [11.7, 11.9, 12.0], "r²SCAN+rVV10": [11.7, 11.9, 12.0], "optB88-vdW": [11.6, 11.8, 11.9], "RPBE": [11.1, 11.4, 11.6], "range": [0.6, 0.5, 0.4], "range_without_RPBE": [0.1, 0.1, 0.1]}}, "backward": {"rev-vdW-DF2_zero_point_change_to_the_top_eV": -0.02, "rev-vdW-DF2_prefactor_over_the_top_at_300_°C_per_s": "1.7e+13", "log10_rate_constant_per_s": {"rev-vdW-DF2": [2.8, 4.7, 6.0], "r²SCAN+rVV10": [2.2, 4.1, 5.5], "optB88-vdW": [3.3, 5.1, 6.3], "RPBE": [4.8, 6.3, 7.3], "range": [2.6, 2.2, 1.8], "range_without_RPBE": [1.1, 1.0, 0.8]}}}, "in_rev-vdW-DF2": {"apart": {"SiFI*": "Si to 1 Si and 1 Ta; I to 1 Ta", "SiF*": "Si to 2 Si and 2 Ta", "I*": "I to 1 Si and 2 Ta"}, "along_the_path": {"before": {"eV_against_the_top_on_the_structures_mesh": -0.1, "parting_Si2–I3_Å": 2.61, "bonded": "Si to 1 Si and 1 Ta; I to 1 Ta"}, "top": {"eV_against_the_top_on_the_structures_mesh": 0.0, "parting_Si2–I3_Å": 3.05, "bonded": "Si to 2 Si and 1 Ta; I to 1 Si and 1 Ta"}, "after": {"eV_against_the_top_on_the_structures_mesh": -0.32, "parting_Si2–I3_Å": 4.02, "bonded": "Si to 2 Si and 1 Ta; I to 1 Si and 1 Ta"}}, "at_the_top": {"bonds_to_the_slab_Å": {"Si2–Si(s)": [2.39, 2.83], "Si2–Ta(s)": [2.48], "I3–Si(s)": [2.82], "I3–Ta(s)": [2.96]}, "own_bonds_Å": {"F1–Si2": 1.61, "Si2–I3": 3.05}, "bader_charge_e": -0.41, "bader_charges_e": {"F1": -0.86, "Si2": 0.8, "I3": -0.35}, "work_function_eV": {"clean": 4.94, "with_it": 4.89}, "d_band_centre_of_the_bonded_atoms_when_clean_eV": 0.62, "largest_move_of_a_slab_atom_Å": 0.16, "wavenumbers_cm-1": "99i 42 55 83 103 125 210 238 843", "structure_Å": "F1 0.00 0.00 2.68; Si2 0.23 -0.59 1.20; I3 0.13 -3.53 2.00; Ta(s) -0.23 -0.74 -1.24; Si(s) 0.62 1.72 -0.38; Si(s) 2.21 -1.29 0.06; Ta(s) 1.19 -3.66 -0.76; Si(s) -1.15 -4.90 -0.11"}}, "notes_on_the_results": {"doubts": ["I* moves an atom of the slab by 1.39 Å, so it doesn't simply lie on the face as that was cut."]}, "run_times": ["a search for a fragment's poses with the learned potential PET-MAD (90 atoms): 357 s on 16 vCPUs (Intel Xeon).", "a search for a step's saddles with the learned potential PET-MAD (90 atoms): 731 s on 16 vCPUs (Intel Xeon).", "rev-vdW-DF2 search for a saddle and its ends in our DFT code, with the learned potential PET-MAD choosing the steps, 2 runs (90 atoms): 975 to 1,072 s each on 16 vCPUs (AMD EPYC, Intel Xeon).", "rev-vdW-DF2 relaxation of a slab in our DFT code (87 atoms): 36 s on 16 vCPUs (AMD EPYC).", "rev-vdW-DF2 single point on a slab in our DFT code, with a search for lower electronic states, 3 runs (87 to 90 atoms): 24 to 279 s each on 16 vCPUs (AMD EPYC).", "r²SCAN+rVV10 single point on a slab in our DFT code, with a search for lower electronic states, 2 runs (87 to 90 atoms): 109 to 543 s each on 16 vCPUs (AMD EPYC, Intel Xeon).", "optB88-vdW single point on a slab in our DFT code, with a search for lower electronic states, 2 runs (87 to 90 atoms): 45 to 52 s each on 16 vCPUs (AMD EPYC).", "RPBE single point on a slab in our DFT code, with a search for lower electronic states, 2 runs (87 to 90 atoms): 39 to 89 s each on 16 vCPUs (AMD EPYC, Intel Xeon).", "searches for saddles and their ends with a learned potential, and not DFT (90 atoms): 22 s on one shared H100.", "rev-vdW-DF2 force constants of an adsorbate by finite differences in our DFT code (90 atoms): 532 s on 16 vCPUs (Intel Xeon)."]}